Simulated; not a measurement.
{"formula": "Sr2MgBiSb", "space_group": "Cmc2_1", "property": "refractive index and optical absorption", "method": {"name": "r²SCAN+rVV10 by independent particles, moved to HSE06's gap, without excitons, local fields, phonons or spin–orbit coupling", "program": "dft", "known_error": "In our tests on 54 crystals with direct gaps over 1.2 eV, it missed the refractive index measured below the gap by 3% on average, while Abbe numbers were about a quarter too high, and absorption near the edge was often only half the measured."}, "notes": ["If p, d or f levels of Bi and Sb form a band edge, spin–orbit coupling mixes them, which can brighten a weak or forbidden transition, though not one that parity forbids, and can shrink the spread between polarisations.", "The onsets share the error of HSE06's gap. In our tests on 56 compounds of Tl, Pb or Bi, HSE06 without spin–orbit coupling missed the measured gap by 0.5 eV on average, and was usually too wide.", "Coordinates of k are in the reciprocal axes of the conventional cell.", "The remaining notes are on the crystal's structure and ground state.", "Without spin–orbit coupling, the gap in r²SCAN+rVV10 of a compound of Pb, Bi or Po can be far wider than the real one, as it is in PbTe and Bi₂Te₃.", "With spin–orbit coupling a gap in r²SCAN+rVV10 is usually too narrow, so it needn't be nearer the real one than the gap without."], "caution": "Some of these results are doubtful; see the notes after them.", "values": {"refractive_index_at_long_wavelengths": 3.03, "electronic_permittivity": 9.17, "refractive_index_at_589_nm": 3.85, "refractive_index_at_589_nm_by_polarisation": {"along a": 3.85, "along b": 3.9, "along c": 3.81}, "birefringence_at_long_wavelengths": 0.01, "birefringence_at_589_nm": 0.083, "abbe_number": null, "onset_of_direct_absorption_at_1_per_μm_eV": 1.61, "onset_above_band_gap_eV": 0.31, "onset_of_direct_absorption_at_10_per_μm_eV": 2.25, "direct_absorption_at_589_nm_per_μm": 5.4, "efficiency_of_an_ideal_solar_cell_0.5_μm_thick_by_direct_absorption_percent": 23.5}, "structure": {"cell": {"a": 4.802, "b": 17.878, "c": 8.069}, "sites": [["Sr", "4a", 0, 0.0297, 0], ["Sr", "4a", 0, 0.2056, 0.3367], ["Mg", "4a", 0, 0.4046, 0.1571], ["Bi", "4a", 0, 0.4336, 0.7879], ["Sb", "4a", 0, 0.1708, 0.7431]], "relaxed_in": "r²SCAN+rVV10", "starting_structure": "a calculated one from the Open Quantum Materials Database"}, "ground_state": {"method": "r²SCAN+rVV10", "program": "dft", "energy_above_hull_meV_per_atom": 1, "magnetic_order": "none"}, "notes_on_the_results": {"notes": ["Every transition is moved up by 0.17 eV, which makes the least direct gap 1.48 eV, as in HSE06. The band gap in HSE06 is 1.30 eV, and without phonons nothing is absorbed between the two.", "The transition across r²SCAN+rVV10's least direct gap, at the zone-boundary point k = (0, 1, 0), is weak: its Kane energy 2|p|²/m is 0.12 eV, as a mean over polarisations (0.00 along a, 0.00 along b and 0.37 along c). The first transition at that point whose mean Kane energy is 1 eV or more lies 0.96 eV higher.", "Some polarisation reaches 1 per μm at 1.58 eV, and at 1.67 eV all of them do, a spread of 0.10 eV. By axis, it is first reached at 1.58 eV along a, 1.67 eV along b and 1.62 eV along c.", "Up to 8 eV, the mean ε₂, smoothed, has a peak of 17 at 3.4 eV.", "Light of 589 nm lies above the direct gap, so the index there is the real part of a complex one, which we haven't tested and which can change fast with the wavelength. The mean index rises by 0.7081 from 656 to 486 nm, for an Abbe number of 4.0, which doesn't count, since the crystal absorbs at or near those wavelengths.", "Sunlight (AM1.5G) offers 35.8 mA/cm² above the band gap of 1.30 eV, of which a film 500 nm thick on a mirror, with no reflection at its front, absorbs 25.6 by direct transitions. With only the radiative loss of a perfect absorber with that gap, a film's efficiency would be 23.5%.", "Spin–orbit coupling, which is left out, narrows the least direct gap by 0.40 eV, and may move the onsets by as much. The absorption at 589 nm could then be much stronger. A solar cell's efficiency could be far from this one."]}, "run_times": {"this_property": ["HSE06 single point with band energies (10 atoms, 48 k-points, bands at 2 k-points): 48 s on 16 vCPUs (AMD EPYC).", "r²SCAN+rVV10 single point with independent-particle optics, 2 runs (10 atoms, 48 k-points): 47 s (1 k-point for the optics, 38 empty bands) and 10 min (80 empty bands) on 4 vCPUs (AMD EPYC).", "Together these used 56 vCPU-minutes."]}}